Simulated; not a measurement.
{"defect": "a dangling bond on Ge, backed by two Ge and one Si", "passivant": "OH", "place": "0.5 Å into the Si₀.₂₅Ge₀.₇₅ from interface 2, relaxed Si₀.₂₅Ge₀.₇₅(001) under SiO₂", "stack": "SiO₂ on relaxed Si₀.₂₅Ge₀.₇₅(001)", "series": ["one dangling bond's passivants (at H109, a dangling bond on Ge, backed by two Ge and one Si) in a stack of SiO₂ on relaxed Si₀.₂₅Ge₀.₇₅(001), by the passivant", "OH on the dangling bonds in a stack of SiO₂ on relaxed Si₀.₂₅Ge₀.₇₅(001)", "OH, at the dangling bond that H109 leaves in a stack of SiO₂ on relaxed Si₀.₇₅Ge₀.₂₅(001), and in stacks of the same bonding, by the channel's share of Ge"], "model": "The clean cell has 212 atoms and is 11.2 × 11.2 Å in the plane. It repeats 18 Å of Si₀.₂₅Ge₀.₇₅ and 12 Å of amorphous SiO₂, with no vacuum. In the plane the Si₀.₂₅Ge₀.₇₅ has r²SCAN's lattice constant (a = 5.611 Å). The alloy is ordered, but its atoms that bond to the film's anions are all Si, and those that bear H are Ge. Its band edges are those of a 16-atom cell of another order, which in r²SCAN lay within 0.06 eV (about 10% of the gap) of the mean of six random 64-atom ones. The film is one small, fully bonded network of about 2.2 g/cm³, which stands in for the glass. The channel's atoms with one, two and three bonds to O number 5, 2 and 1 at interface 1, and 4, 3 and 2 at interface 2. The cell has the bonds of a model of SiO₂ on relaxed Si₀.₅Ge₀.₅(001). That is one of 48 networks that were annealed by switching bonds under a model of springs, with four H atoms on chosen sorts of site. The learned potential PET-MAD relaxed the lowest, and r²SCAN chose among eight for a low energy, a clean gap, a small field in the channel and a usual density. The cell was aged until 47 anneals and pushes with PET-MAD proposed nothing that r²SCAN put 0.01 eV lower. r²SCAN then relaxed its atoms and its period. A real interface has many local structures, and this is only one. The alloy's order has two planes of pure Ge and two of half Ge in turn, which a trend with depth will follow.", "method": "Plane-wave PAW DFT in our DFT code, with waves that fade out about a cutoff of 510 eV and end at 561, the one k-point (¼, ¼, ¼) and 0.01 eV of Gaussian smearing. The meta-GGA r²SCAN and the screened hybrid HSE06 each relaxed all the atoms, at a fixed lattice. The learned potential PET-MAD, which knows no charge, relaxed 10 starts of the bare defect and 50 with the passivant, and proposed their forms. Rough neutral single points, and then the relaxed states' orbitals, suggested which charges could be stable with the Fermi level between about -1.6 and 2.5 eV on HSE06's scale below. No charge past ±4 was tried, nor past ±2 in a cell that differs from the clean one only by an O atom or an added H. r²SCAN relaxed the likeliest forms, and any that were built by rule, with the charge +1, 0 or −1 when bare and 0, −1 or −2 with the passivant. In each charge that the passivated one held, it also relaxed any new form among the lowest two that another learned potential found from those forms and 32 or more distortions. For the passivated defect that search had two rounds, whose starts and forms are counted together, repeats included. The second had more and other distortions, and handed up to twice as many forms to r²SCAN. HSE06 relaxed the lowest of them, and further starts. Each charge's lowest state was then solved again with a free spin and a search for lower electronic states. A charge counts only if it stays at the defect, and its periodic images are removed by this study's own solution of Komsa and Pasquarello's model for layered dielectrics. The single points are only of the charges that HSE06 holds. So small a cell can't show a shallow level. A layer's band edges are calculated apart, in the same functional on a k-mesh, and lined up by the potential at its inner atoms. They are the bulk material's, and lack a thin layer's confinement, though a monolayer's are those of the lone sheet. A crystal's have r²SCAN's shift from spin–orbit coupling, which nothing else has, and a glass's lie in the tails of its bands. No energy has vibrations or temperature.", "known_errors": "Against 10 measured activation energies of H₂'s reaction with dangling bonds and of the H's loss, with zero-point terms, HSE06 was 0.35 eV off on average (16% of their size). That missed our marks, but beat predicting no change between like cases. The others' mean misses were: HISS 0.36 eV (17%), r²SCAN 0.39 eV (18%). At the Si and Ge of a channel, its barriers counted from H₂ in the gas were on average 0.33 eV too low (21%), and its energies to free an H atom 0.48 eV too high (18%). Some of the measured barriers count from H₂ dissolved in the oxide, which could move that first error by 0.1 eV (6%) either way. Those are all in Si, SiGe, SiC or SiO₂, and no other material's, passivant's or step's energy was checked. r²SCAN's anharmonic X–H stretches were on average 2.6% from 12 measured ones, some of them on free surfaces. That failed our check, as it did no better between like cases than predicting no change. Against 10 measured levels of dangling bonds at Si and SiC under SiO₂, HSE06 was 0.58 eV off on average (28% of the gap). That failed our check, as it did no better between like cases than predicting no change. On Si its +1/0 levels were on average 0.31 eV too low (28%), and its 0/−1 levels 0.13 eV too high (12%). On SiC those of a C adatom over a second-layer C, which may not be the measured centre, were 2.01 eV too high (62%). Against 46 measured levels of main-group defects in bulk crystals, placed in the middle of such stacks' channels, HSE06 gave a value for 43, and was 0.13 eV off on average (7% of the gap). That missed our marks, but beat predicting no change between like cases. Against 24 measured levels of transition metals placed likewise, HSE06 was 0.18 eV off on average (13% of the gap). That passed our check. Against 9 measured levels in insulators, which are less surely assigned, HSE06 gave a value for 7, and was 0.54 eV off on average (8% of the insulator's calculated gap), mostly too low. That missed our marks, but beat predicting no change between like cases. Against 36 measured valence offsets at insulators, HSE06 was 0.73 eV off on average (36% of their size), mostly too low. That missed our marks, but beat predicting no change between like cases. HSE06's isotropic hyperfine couplings were a median of 22% from 9 measured ones. That missed our marks, but beat predicting no change between like cases. This stack's HSE06 barrier for electrons from Si₀.₂₅Ge₀.₇₅ into amorphous SiO₂, as a mean over its interfaces, is 0.81 eV (26%) under one laboratory's measurement. A 4×4 k-mesh moved r²SCAN's formation energies of seven defects by up to 0.03 eV (about 1%) in a stack on Si that is 12 Å wide, and a Si vacancy's by 0.18 eV (about 5%) in one of 11 Å. The search for forms had one round unless the method says two, and it can miss a lower one, above all in a glass. After one round, a harder search put some charge over 0.1 eV lower in r²SCAN in 18 of 70 random defects, by 0.55 eV on average (19% of those formation energies) and up to 1.3. After two, a third round did so in 8 of 50 others, by 0.47 eV on average (23% of those formation energies) and up to 1.0. A state with fewer than two unpaired electrons had our DFT code's light search for lower electronic states, and its standard one lowered none of 180 such states. In 139 defects, VASP's r²SCAN levels on the same structures differed by 0.02 eV on average (0.8% of the first layer's HSE06 gap). In 73 cases drawn at random, a wider search from another seed found a passivated form over 0.1 eV lower in r²SCAN for 21, by up to 3.44 eV (74% of its binding energy). In 69 cases, VASP's r²SCAN binding energy on the same structures differed by 0.03 eV on average (0.5%).", "notes": ["The stack was built round an H atom at this site, so a larger passivant may have less room than one that was there as the insulator grew.", "In each charge the search preferred forms in which the passivant stays as a cap on that atom. One with other bonds can be lower.", "In HSE06's charge −1 the passivant has left the defect's own atoms, and bonds to Si4.", "In HSE06's charge −2 the passivant has left the defect's own atoms, and bonds to Si4.", "Where a charge has rebonded, that goes into its binding and reaction energies too.", "At a level outside the gap of Si₀.₂₅Ge₀.₇₅, one of the two charges would in time give its carrier to those bands. It stays at the defect here, since this thin cell's gap is wider or its own atoms hold it.", "With the passivant: In HSE06's charge −1 and −2 every held start rebonded, so that the defect left the site at which it was made, or spread into the glass. A level to a charge that stayed includes that rearrangement, which needn't be undone when the carrier returns.", "With the passivant: In HSE06's charge −1 and −2 the defect's rebonding has left Ge5 short of a bond, about 5 Å away and 0.4 Å into the Si₀.₂₅Ge₀.₇₅ from interface 2, relaxed Si₀.₂₅Ge₀.₇₅(001) under SiO₂. A carrier on such an atom counts as staying at the defect, but the place given and the model of the images don't follow it there. ", "With the passivant: The defect may have further levels in its own layer's wider gap, since a charge whose orbital lies in the bands of Si₀.₂₅Ge₀.₇₅ can't be kept on it here.", "With the passivant: In charge −1 it lies 0.6 Å into the amorphous SiO₂ from interface 2, relaxed Si₀.₂₅Ge₀.₇₅(001) under SiO₂."], "conventions": "Edges, levels and orbitals count from each functional's own valence edge of Si₀.₂₅Ge₀.₇₅, where that layer comes nearest to the bare defect. A built-in field makes that edge vary with depth, which moves any energy that changes the charge. A binding energy is what it takes to remove the passivant, and a reaction energy is negative where passivation gives energy off. An energy at an edge or at mid-gap has the Fermi level there in Si₀.₂₅Ge₀.₇₅, and each defect in its lowest held charge. Atoms keep their numbers in the clean stack, added ones follow those, and z runs across the layers. Each near atom is at its periodic image nearest the defect, so a bond may cross the cell's edge. An IAO charge is an atom's charge in our DFT code's intrinsic atomic orbitals.", "band_edges_eV": {"HSE06": {"Si₀.₂₅Ge₀.₇₅": {"valence": 0.0, "conduction": 0.83}, "amorphous SiO₂": {"valence": -4.38, "conduction": 3.09}}, "HISS": {"Si₀.₂₅Ge₀.₇₅": {"valence": 0.0, "conduction": 1.11}, "amorphous SiO₂": {"valence": -4.92, "conduction": 3.62}}, "TASK": {"Si₀.₂₅Ge₀.₇₅": {"valence": 0.0, "conduction": 0.82}, "amorphous SiO₂": {"valence": -4.14, "conduction": 4.36}}, "r²SCAN": {"Si₀.₂₅Ge₀.₇₅": {"valence": 0.0, "conduction": 0.48}, "amorphous SiO₂": {"valence": -3.74, "conduction": 2.62}}, "G₀W₀ from HSE06, in the bulk crystal, on HSE06's scale, with no like correction to the defect's levels": {"known_error": "G₀W₀'s edges aren't shown to be better than the hybrids'. It has no vertex terms or vibrations, its gap of Si is 1.41 eV, or 26% over the 1.12 measured at room temperature, and a start from r²SCAN made seven crystals' gaps 6 to 15% narrower.", "Si₀.₂₅Ge₀.₇₅": {"valence": -0.53, "conduction": 0.48}}}, "binding_energy_eV": {"against a free OH radical": {"with both in charge 0": {"HSE06": 3.73, "HISS": 3.8, "r²SCAN": 3.85}, "with both in charge −1": {"HSE06": 2.34, "HISS": 2.46, "r²SCAN": 2.6}, "at the valence edge": {"HSE06": 3.73, "HISS": 3.8, "r²SCAN": 3.65}, "at mid-gap": {"HSE06": 3.33, "HISS": 3.55, "r²SCAN": 3.41}, "at the conduction edge": {"HSE06": 2.92, "HISS": 3.0, "r²SCAN": 3.17}}}, "reaction_energy_at_mid-gap_eV": {"exchanging atoms with O₂ molecules and H₂ molecules": {"HSE06": -2.94, "HISS": -3.32, "r²SCAN": -2.96}, "from H₂O, giving off 1/2 H₂": {"HSE06": -0.33, "HISS": -0.56, "r²SCAN": -0.47}}, "effect on the gap of Si₀.₂₅Ge₀.₇₅": {"bare, it has a deep level in the gap; with the passivant, it is neutral across the gap": ["HSE06", "HISS"], "bare, it has the charge −1 across the gap, as a fixed charge or an ionised acceptor; with the passivant, it is neutral across the gap": ["TASK", "r²SCAN"]}, "lowest_held_charges_as_the_Fermi_level_rises_through_that_gap": {"bare": {"HSE06": ["0", "−1"], "HISS": ["0", "−1"], "TASK": ["−1"], "r²SCAN": ["−1"]}, "passivated": {"HSE06": ["0"], "HISS": ["0"], "TASK": ["0"], "r²SCAN": ["0"]}}, "charge_transition_levels_eV": {"bare": {"+1/0": {"HSE06": -0.54, "HISS": -0.44, "TASK": -0.92, "r²SCAN": -0.72}, "0/−1": {"HSE06": 0.01, "HISS": 0.3, "TASK": -0.16, "r²SCAN": -0.2}}, "passivated": {"0/−1, which are never the lowest together in HSE06": {"HSE06": 1.41, "HISS": 1.65, "TASK": 1.43, "r²SCAN": 1.05}, "0/−2": {"HSE06": 1.06, "HISS": 1.32, "TASK": 0.99, "r²SCAN": 0.74}, "−1/−2, which are never the lowest together in HSE06": {"HSE06": 0.71, "HISS": 0.99, "TASK": 0.56, "r²SCAN": 0.44}}}, "agreement_of_the_functionals": {"spread_of_the_binding_energy_at_mid-gap": "0.22 eV, or 7% of HSE06's binding energy", "all_give_the_reaction_with_the_elements_one_sign": true}, "bare_at_mid-gap_in_HSE06": [{"charge": "−1", "net_spin_moment_mu_B": 0, "atoms": [{"atom": "Ge3", "bonds_angstrom": {"Si108": 2.399, "Ge12": 2.517, "Ge11": 2.541}, "bond_angles_degrees": [87.2, 96.8, 100.3], "iao_charge": -0.26, "iao_charge_in_the_clean_stack": -0.01}], "largest_move_of_a_host_atom_angstrom": {"within 5 Å": 0.47, "beyond": 0.1}, "localised_orbitals": [{"eV": -0.39, "spin": "both", "filling": 1.0, "share_on_the_near_atoms": 0.49, "largest_shares": {"Ge3": 0.27, "Ge12": 0.07, "Ge17": 0.05}}], "included_correction_for_periodic_images_eV": 0.05}], "passivated_in_HSE06": [{"charge": "0", "net_spin_moment_mu_B": 0, "atoms": [{"atom": "O213", "bonds_angstrom": {"H214": 0.961, "Ge3": 1.785}, "bond_angles_degrees": [108.5], "iao_charge": -0.79}, {"atom": "H214", "bonds_angstrom": {"O213": 0.961}, "iao_charge": 0.38}, {"atom": "Ge3", "bonds_angstrom": {"O213": 1.785, "Si108": 2.342, "Ge12": 2.445, "Ge11": 2.489}, "bond_angles_degrees": [99.7, 103.1, 108.5, 110.2, 115.8, 119.4], "iao_charge": 0.41, "iao_charge_in_the_clean_stack": -0.01}], "new_bonds_angstrom": {"Ge3–O213": 1.78, "O213–H214": 0.96}, "largest_move_of_a_host_atom_angstrom": {"within 5 Å": 0.16, "beyond": 0.07}, "included_correction_for_periodic_images_eV": 0.0, "near_atoms_angstrom": {"O213": [0.55, 0.18, 0.0], "H214": [0.15, 0.71, -0.69], "Ge3": [-0.7, -0.89, 0.69], "O200": [-1.73, 1.4, -1.66], "Si108": [-2.26, -1.75, -0.83], "Ge11": [-2.23, 0.42, 2.16], "Ge12": [0.59, -2.42, 2.09], "O110": [1.31, 2.95, 0.64], "O177": [0.52, 1.64, -2.92], "O111": [3.19, 1.15, 0.65], "O172": [-3.28, -0.65, -1.48], "Si122": [-0.97, 2.22, -2.84], "Si4": [2.75, 2.55, -0.03], "Si136": [-3.3, 0.95, -1.62], "O211": [-1.85, -2.74, -2.04], "O191": [2.66, 2.36, -1.66], "Si10": [0.46, 3.39, 1.99], "O163": [-3.03, -2.63, 0.28], "Si15": [3.58, 0.17, 1.9], "Si118": [2.13, 1.78, -3.09], "O145": [-1.09, 3.79, -2.52]}}, {"charge": "−1", "net_spin_moment_mu_B": 1, "atoms": [{"atom": "O213", "bonds_angstrom": {"H214": 0.964, "Si4": 1.651}, "bond_angles_degrees": [117.8], "iao_charge": -0.83}, {"atom": "H214", "bonds_angstrom": {"O213": 0.964}, "iao_charge": 0.4}, {"atom": "Ge3", "bonds_angstrom": {"Si108": 2.361, "Ge12": 2.453, "Ge11": 2.462}, "bond_angles_degrees": [98.6, 110.4, 113.9], "iao_charge": -0.02, "iao_charge_in_the_clean_stack": -0.01}, {"atom": "Si4", "bonds_angstrom": {"O111": 1.607, "O110": 1.615, "O213": 1.651, "O191": 1.651}, "bond_angles_degrees": [102.5, 106.9, 107.5, 107.5, 115.6, 116.0], "iao_charge": 1.79, "iao_charge_in_the_clean_stack": 1.47}, {"atom": "Ge5", "bonds_angstrom": {"H112": 1.561, "Ge13": 2.487, "Ge14": 2.488}, "bond_angles_degrees": [94.4, 95.2, 103.3], "iao_charge": -0.15, "iao_charge_in_the_clean_stack": -0.03}], "new_bonds_angstrom": {"Si4–O213": 1.65, "O213–H214": 0.96}, "broken_bonds_angstrom": {"Si4–Ge5": 3.47}, "largest_move_of_a_host_atom_angstrom": {"within 5 Å": 1.18, "beyond": 0.31}, "hirshfeld_spins": {"Ge3": 0.49}, "hyperfine_couplings_MHz": [{"atom": "Ge3", "isotope": "Ge-73", "isotropic": -252.6, "principal_values": [-303.6, -227.3, -226.9]}, {"atom": "O213", "isotope": "O-17", "isotropic": -93.1, "principal_values": [-108.5, -85.5, -85.4]}, {"atom": "Ge24", "isotope": "Ge-73", "isotropic": -26.7, "principal_values": [-31.3, -24.6, -24.1]}, {"atom": "Ge11", "isotope": "Ge-73", "isotropic": -25.6, "principal_values": [-30.2, -24.2, -22.4]}], "localised_orbitals": [{"eV": 0.03, "spin": "up", "filling": 1.0, "share_on_the_near_atoms": 0.59, "largest_shares": {"Ge3": 0.33, "Ge11": 0.06, "O213": 0.06, "Ge5": 0.05}}, {"eV": 1.28, "spin": "down", "filling": 0.0, "share_on_the_near_atoms": 0.36, "largest_shares": {"Ge3": 0.18, "Ge11": 0.04, "Ge12": 0.04, "Ge17": 0.03}}], "included_correction_for_periodic_images_eV": 0.0}, {"charge": "−2", "net_spin_moment_mu_B": 0, "atoms": [{"atom": "O213", "bonds_angstrom": {"H214": 0.985, "Si4": 1.623}, "bond_angles_degrees": [114.4], "iao_charge": -0.87}, {"atom": "H214", "bonds_angstrom": {"O213": 0.985}, "iao_charge": 0.32}, {"atom": "Ge3", "bonds_angstrom": {"Si108": 2.353, "Ge12": 2.444, "Ge11": 2.45}, "bond_angles_degrees": [94.1, 106.7, 108.0], "iao_charge": -0.36, "iao_charge_in_the_clean_stack": -0.01}, {"atom": "Si4", "bonds_angstrom": {"O111": 1.619, "O213": 1.623, "O110": 1.633, "O191": 1.669}, "bond_angles_degrees": [93.2, 104.6, 106.9, 113.6, 116.6, 121.3], "iao_charge": 1.77, "iao_charge_in_the_clean_stack": 1.47}, {"atom": "Ge5", "bonds_angstrom": {"H112": 1.556, "Ge14": 2.486, "Ge13": 2.49}, "bond_angles_degrees": [95.4, 95.7, 104.0], "iao_charge": -0.14, "iao_charge_in_the_clean_stack": -0.03}], "new_bonds_angstrom": {"Si4–O213": 1.62, "O213–H214": 0.98}, "broken_bonds_angstrom": {"Si4–Ge5": 3.28}, "largest_move_of_a_host_atom_angstrom": {"within 5 Å": 0.97, "beyond": 0.34}, "localised_orbitals": [{"eV": 0.09, "spin": "both", "filling": 1.0, "share_on_the_near_atoms": 0.45, "largest_shares": {"Ge3": 0.18, "Ge5": 0.09, "H214": 0.07, "Ge12": 0.04}}], "included_correction_for_periodic_images_eV": 0.17}], "hydrogen's_vibrations_in_r²SCAN": {"charge": "0", "stretches_with_only_that_bond's_atoms_moving_per_cm": [{"bond": "O213–H214", "length_angstrom": 0.964, "with_H": {"harmonic": 3778, "anharmonic_fundamental": 3608}, "with_D": {"harmonic": 2751, "anharmonic_fundamental": 2660}}]}, "higher_forms_with_the_passivant": {"charge 0": {"r²SCAN": [{"eV_higher": 0.04, "net_spin_moment_mu_B": 0, "new_bonds_angstrom": {"Ge3–O213": 1.79, "O213–H214": 0.96}}, {"eV_higher": 0.64, "net_spin_moment_mu_B": 0, "new_bonds_angstrom": {"Ge3–O213": 2.08, "Si4–O213": 1.72, "O213–H214": 0.99}, "broken_bonds_angstrom": {"Si4–Ge5": 3.62}}, {"eV_higher": 0.77, "net_spin_moment_mu_B": 0, "new_bonds_angstrom": {"Ge3–O213": 2.14, "Si4–O213": 1.73, "O213–H214": 0.97}, "broken_bonds_angstrom": {"Si4–Ge5": 3.59}}]}, "charge −1": {"r²SCAN": [{"eV_higher": 0.05, "net_spin_moment_mu_B": 1, "new_bonds_angstrom": {"Si4–O213": 1.65, "O213–H214": 0.97}, "broken_bonds_angstrom": {"Si4–Ge5": 3.47}}]}}, "run_times": ["r²SCAN relaxation in our DFT code, 29 runs (211 to 213 atoms): 55 to 713 s each on 16 vCPUs (AMD EPYC, Intel Xeon, Intel Xeon 6975P-C).", "search of the defect's forms with the learned potential PET-MAD, 3 runs (211 to 213 atoms): 161 to 389 s each on 16 vCPUs (AMD EPYC).", "r²SCAN single point with a search for lower states in our DFT code, 7 runs (211 to 213 atoms): 139 to 419 s each on 16 vCPUs (AMD EPYC, Intel Xeon).", "r²SCAN rough single points on the proposed forms in our DFT code, 5 runs (211 to 213 atoms): 36 to 146 s each on 16 vCPUs (AMD EPYC, AMD EPYC 9R45, Intel Xeon).", "HSE06 relaxation in our DFT code, 3 runs (212 to 213 atoms): 328 to 361 s each on 16 vCPUs (AMD EPYC, Intel Xeon).", "HSE06 single point with a search for lower states in our DFT code, 4 runs (211 to 212 atoms): 36 to 41 s each on one H200.", "HSE06 relaxation in our DFT code, 3 runs (211 atoms): 19 to 26 s each on one H200.", "HISS single point with a search for lower states in our DFT code, 2 runs (211 atoms): 52 to 66 s each on one H200.", "HISS single point with a search for lower states in our DFT code, 2 runs (211 to 212 atoms): 58 to 64 s each on one H100.", "TASK single point with a search for lower states in our DFT code, 7 runs (211 to 213 atoms): 135 to 733 s each on 16 vCPUs (AMD EPYC, Intel Xeon).", "relaxations with a learned potential, and not DFT, 6 runs (213 atoms): 7 to 15 s each on one shared H100.", "HSE06 relaxation in our DFT code (213 atoms): 686 s on 32 vCPUs (AMD EPYC 9755).", "HSE06 single point with a search for lower states in our DFT code, 3 runs (213 atoms): 714 to 1,181 s each on 32 vCPUs (AMD EPYC, Intel Xeon).", "HISS single point with a search for lower states in our DFT code, 3 runs (213 atoms): 755 to 2,402 s each on 32 vCPUs (AMD EPYC, Intel Xeon).", "r²SCAN displacements of hydrogen in our DFT code (213 atoms): 267 s on 16 vCPUs (AMD EPYC)."]}